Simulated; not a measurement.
{"title": "First ligand exchange, on aminated monoclinic HfO₂(001), with 3.8 bridging NH₂ and 3.8 bridging OH per nm²: Si₂Cl₆ binds at N–H and loses Cl as HCl", "sort": "first ligand exchange", "process": "Steps of this sort occur in a precursor's half-cycle of atomic layer deposition. These molecules and this surface are one of many combinations that were calculated for comparison, and need not be a working process.", "equation": "N–H* + Si₂Cl₆ → N–Si(SiCl₃)Cl₂* + HCl", "notation": "A star marks what is bound to the surface. SiCl₃ is trichlorosilyl.", "surface": "aminated monoclinic HfO₂(001), with 3.8 bridging NH₂ and 3.8 bridging OH per nm²", "molecules": ["Si₂Cl₆, hexachlorodisilane (HCDS)", "HCl, hydrogen chloride"], "series": [{"series": "on several surfaces: Si₂Cl₆ binds at X–H and loses Cl as HCl", "what_changes": "the surface", "here": "aminated monoclinic HfO₂(001), with 3.8 bridging NH₂ and 3.8 bridging OH per nm²"}], "method": {"slab": "The slab was cut from the bulk crystal, with 4 trilayers, of which the lowest is held. NH₃ was split on it, at places that were sought with the learned potential PET-MAD and ranked in r²SCAN+rVV10. Its back has the same ending, which is held too. The cell has r²SCAN+rVV10's own lattice constants. For this record DFT relaxed all but the 40 held atoms of the slab's 128 (Hf₃₂N₈H₂₄O₆₄), in a periodic cell of 10.18 by 10.37 Å at 90° (1.06 nm²) that is 30 Å high. Any DFT that went into making the slab beforehand, as for its lattice constants, was done in our DFT code, another plane-wave PAW code.", "dft": "Plane-wave PAW DFT in VASP 6.6.1, with a cutoff of 500 eV, the Γ point alone, Gaussian smearing of 0.01 eV and a dipole correction. Each gas is one molecule in a box, at the same cutoff. The PAW datasets are VASP's Cl_h, H_GW, Hf_sv_GW, N_GW_new, O_GW_new and Si, whose projectors are applied in real space on slabs. Structures were converged on r²SCAN+rVV10's own forces, to 0.03 eV/Å unless a doubt says otherwise, by our optimiser, in which a learned potential only chooses the next point. Each energy is then a single point from a fresh start, with its total moment held at a whole number. Where a closed shell on a slab had orbitals that polarise easily, or a narrow gap, a start with opposed moments was tried too, and a triplet if that won, if the gap was narrow or, in r²SCAN+rVV10, if one atom had filled and empty levels close together. A molecule with a small gap was tried at other total moments. Other methods began from r²SCAN+rVV10's moments, and on a slab kept an open shell's total. The lowest state is given, and that search can miss a lower one. The values in HSE06-D3(BJ), rev-vdW-DF2 and RPBE are such single points on r²SCAN+rVV10's structures, and not those methods' own minima or saddles. RPBE has no dispersion term, so can put a state that dispersion binds, as it does a large adsorbed molecule, far too high. Short launches in RPBE start each run, seed its spins, and print the charges of r²SCAN+rVV10's orbitals, which they then hold still. Their energies and forces, of which VASP can warn, aren't used.", "search": "Paths were searched with the potential PET-MAD (PET-MAD-S 1.6, learned from r²SCAN without spin), with D3(BJ) added. From 2 choices of reacting atoms it relaxed 240 poses with the bonds half made, tried to climb from 48 of them to saddles, and drove the bonds from 78 other starts, and found 0 paths. A second learned potential made 104 further searches for saddles and relaxed 200 poses of the adsorbed gas. A path, or another reaction altogether, may exist.", "zero_point_terms": "They are harmonic, from the vibrations of 13 atoms at and around the reacting bonds, with all the others held. Each is for r²SCAN+rVV10's own states, and needn't suit a method whose value is between others. DFT's are from central differences of 0.03 Å, which soften the turning of an X–H, so that a free H₂'s or HF's reads up to about 200i cm⁻¹. "}, "known_errors": ["This sort of step missed our check against measurements. Against 4 measured apparent activation energies, of silanes with silica's OH and of water with Al–CH₃, with zero-point terms added, r²SCAN+rVV10 was off by 0.27 eV on average (31% of their mean size), and too low in 2. On the same structures the error was 0.26 eV (30%) in HSE06-D3(BJ), 0.28 eV (33%) in rev-vdW-DF2, 0.48 eV (56%) in RPBE. Of 5 differences over 0.3 eV between those cases, r²SCAN+rVV10 had the right sign in 3, and was off by 0.45 eV (55%) on average. One reference was measured in supercritical CO₂, and one is our slope through two measured rates. No barrier of a metal precursor, or on a nitride, was checked. As a rough test of energies, one molecule's ligand exchanges in r²SCAN+rVV10 released this share of a whole cycle's measured heat, which includes the film's condensation: 72% for Al₂O₃. These checks, and any counts of repeated searches, are from calculations in our DFT code, another code. On our DFT code's structures for 81 cases, VASP's barriers and energies differed from that code's by a mean 0.016 eV in r²SCAN+rVV10 (1.4% of their mean size), by 0.009 eV or less in HSE06-D3(BJ) and RPBE (under 1%), and by 0.031 eV in rev-vdW-DF2 (3%). In the 38 quickest of 64 cases that were repeated whole, r²SCAN+rVV10's values differed by a median 0.013 eV (1%). But three of those searches ended with another path or site, and had values up to fourfold, or 1.5 eV, apart.", "In 97 random steps of this kind, searched with one potential, a second search with twice the tries found a path more than 0.1 eV lower, or one with no barrier, in 16, where barriers averaged 0.9 eV. Three slower ones hadn't ended, and neither search can find a mechanism that wasn't among its routes.", "In our DFT code, a finer k-mesh moved barriers and reaction energies by under 0.01 eV on average (under 1%), and by 0.17 eV at most.", "Energies are electronic ones, extrapolated to no smearing, with no zero-point, thermal or entropy terms and no spin–orbit coupling. They hold for this slab and coverage, and the slab's size wasn't varied for this case."], "reacting_bonds": {"where_the_product's_search_began": "at an NH₂ bonded to two Hf, with that group's own hydrogen", "bonds_to_form": ["H126–Cl134", "Si129–N117"], "bonds_to_break": ["N117–H126", "Si129–Cl134"]}, "outcome": "No path for this step was found, so the barrier is unknown. One search ended thus: “The search with the potential found no path.” The surface after the step is the product that the potential put first, relaxed by DFT. The lowest product found is another. Another try, which DFT followed, gave no path either.", "values": [{"quantity": "barrier", "definition": "No path was found.", "eV": null}, {"quantity": "reaction energy", "definition": "The energy of the products apart less that of the reactants apart. It's negative where the step releases energy.", "eV": {"r²SCAN+rVV10": -0.41, "HSE06-D3(BJ)": -0.71, "rev-vdW-DF2": -0.3, "RPBE": 0.93}, "agreement": "The slab's 3 methods with dispersion agree on the sign, and span 0.41 eV, or 100% of r²SCAN+rVV10's value. RPBE, without dispersion, has the opposite sign to r²SCAN+rVV10.", "zero_point_term_to_add_eV": {"r²SCAN+rVV10": -0.14}}, {"quantity": "reaction energy to the lowest product found", "definition": "The same equation's energy, to the lowest product of a separate search over sites and conformers, which a learned potential proposed and DFT relaxed. No path to that product was calculated. This case's series take this value. Its route or site, before it relaxed: with the Si set on one N and two O of the face's, in a search over the places beside its anchor. In it N117 is bonded to H126, Si129, Hf101 and Hf98; Si129 is bonded to N117, O115, Cl136, Cl135 and Si131. It's the lower of the two in r²SCAN+rVV10, but in RPBE the product of the plain reaction energy lies lower.", "eV": {"r²SCAN+rVV10": -0.69, "HSE06-D3(BJ)": -1.04, "rev-vdW-DF2": -0.51, "RPBE": 1.0}, "agreement": "The slab's 3 methods with dispersion agree on the sign, and span 0.53 eV, or 77% of r²SCAN+rVV10's value. RPBE, without dispersion, has the opposite sign to r²SCAN+rVV10."}], "notes": ["HSE06-D3(BJ)'s exact exchange is on VASP's coarser grid (PRECFOCK = Fast). "], "states": {"about": "All of these are r²SCAN+rVV10's, unless a key names another method. An atom's number is its place in the cell, and a bonded neighbour is any atom within about 1.3 times the sum of the covalent radii, which at a saddle can be a mere contact. Stiff vibrations are the harmonic ones above 1300 cm⁻¹, of the atoms around the reacting bonds alone. A slab's gap and edges are those of the whole thin slab at its k-points, surface states and underside included, so they aren't the material's own. Where a molecule has no bound empty level, its LUMO is a state of its box. The dipole is the whole cell's, and is positive where its positive end is on top. Bader's charges are from VASP's smooth valence density, in basins that critic2 found, and in tests lay up to 0.23 e from those of our DFT code (about 6% of Si's, and 10% of H's). Bader's charges are left out where their basins were doubtful, and on a slab with covalent bonds between like atoms, where their signs can mislead. Hirshfeld's are on another scale, and are usually several times smaller. ", "in_order": [{"state": "the surface before the step", "is": "a minimum", "lengths_Å": {"N117–H126": 1.01}, "stiff_vibrations_per_cm": [1555, 3476, 3558], "bonded_neighbours_Å": {"N117": "H121 1.01, H126 1.01, Hf101 2.20, Hf98 2.30", "H126": "N117 1.01"}, "bader_charges_e": {"N117": -1.43, "H126": 0.43}, "hirshfeld_charges_e": {"N117": -0.37, "H126": 0.1}, "gap_eV": {"r²SCAN+rVV10": 4.23, "HSE06-D3(BJ)": 5.33}, "band_edges_from_the_vacuum_eV": {"r²SCAN+rVV10": {"highest_filled": -6.02, "lowest_empty": -1.79}, "HSE06-D3(BJ)": {"highest_filled": -6.71, "lowest_empty": -1.38}}, "dipole_e_Å": -0.01}, {"state": "the arriving gas", "is": "a molecule of Si₂Cl₆", "lengths_Å": {"Si129–Cl134": 2.03}, "bonded_neighbours_Å": {"Si129": "Cl136 2.03, Cl134 2.03, Cl135 2.03, Si131 2.33", "Cl134": "Si129 2.03"}, "hirshfeld_charges_e": {"Si129": 0.26, "Cl134": -0.09}, "homo_lumo_gap_eV": {"r²SCAN+rVV10": 6.09, "HSE06-D3(BJ)": 6.83}}, {"state": "the surface after the step", "is": "a minimum", "lengths_Å": {"Si129–N117": 1.69}, "stiff_vibrations_per_cm": [3421], "bonded_neighbours_Å": {"N117": "H121 1.02, Si129 1.69, Hf101 2.24, Hf98 2.37", "Si129": "N117 1.69, Cl136 2.06, Cl135 2.09, Si131 2.34"}, "bader_charges_e": {"N117": -1.81, "Si129": 2.39}, "hirshfeld_charges_e": {"N117": -0.4, "Si129": 0.31}, "gap_eV": {"r²SCAN+rVV10": 4.23, "HSE06-D3(BJ)": 5.32}, "band_edges_from_the_vacuum_eV": {"r²SCAN+rVV10": {"highest_filled": -6.68, "lowest_empty": -2.46}, "HSE06-D3(BJ)": {"highest_filled": -7.41, "lowest_empty": -2.09}}, "dipole_e_Å": -0.39}, {"state": "the leaving gas", "is": "a molecule of HCl", "lengths_Å": {"H126–Cl134": 1.28}, "stiff_vibrations_per_cm": [2970], "bonded_neighbours_Å": {"H126": "Cl134 1.28", "Cl134": "H126 1.28"}, "bader_charges_e": {"H126": 0.29, "Cl134": -0.29}, "hirshfeld_charges_e": {"H126": 0.11, "Cl134": -0.11}, "homo_lumo_gap_eV": {"r²SCAN+rVV10": 7.8, "HSE06-D3(BJ)": 8.31}}]}, "structures": {"about": "Positions in Å of the reacting groups and the atoms that hold them, with the vacuum along +z. The slab is periodic in its plane, so two bonded atoms may be printed a cell apart. The minima and saddles are r²SCAN+rVV10's.", "the surface before the step": "Hf98 6.76 7.95 15.97; Hf101 8.83 10.59 16.21; N117 8.07 9.01 17.54; H121 8.73 8.31 17.86; H126 7.54 9.31 18.36", "the surface after the step": "Hf98 6.75 7.94 15.97; Hf101 8.86 10.61 16.19; N117 8.15 8.99 17.57; H121 8.85 8.24 17.58; Si129 8.06 9.58 19.15; Cl130 4.93 8.45 20.29; Si131 6.01 10.17 20.09; Cl132 6.39 10.93 21.94; Cl133 4.79 11.55 19.16; Cl135 9.43 11.13 19.41; Cl136 8.67 8.12 20.47"}, "run_times": ["search for the step's paths with the learned potential PET-MAD and D3(BJ), 2 runs (136 atoms): 13,314 to 28,104 s each on 16 vCPUs (AMD EPYC, Intel Xeon).", "first guesses at the step's saddles with the learned potential PET-MAD and D3(BJ), 2 runs (136 atoms): 285 to 359 s each on 16 vCPUs (AMD EPYC, Intel Xeon).", "searches for saddles and their ends with a learned potential, and not DFT, 5 runs (136 atoms): 14 to 378 s each on one shared H100.", "turning groups about their bonds, with no energies: 4 s on 4 vCPUs (AMD EPYC).", "relaxations with a learned potential, and not DFT, 3 runs (134 to 136 atoms): 35 to 49 s each on one shared H100.", "checks of the proposed structures with the learned potential PET-MAD and D3(BJ), 3 runs (136 atoms): 32 to 234 s each on 8 vCPUs (AMD EPYC, Intel Xeon).", "r²SCAN+rVV10 relaxation in VASP, with the learned potential PET-MAD choosing the steps, 10 runs (128 to 136 atoms): 466 to 1,482 s each on 32 vCPUs (AMD EPYC, Intel Xeon).", "r²SCAN+rVV10 single point in VASP, after a rough start in RPBE, 10 runs (128 to 136 atoms): 378 to 553 s each on 32 vCPUs (AMD EPYC, Intel Xeon).", "r²SCAN+rVV10 relaxation of a molecule in VASP, with the learned potential PET-MAD choosing the steps, 2 runs (2 to 8 atoms): 44 to 668 s each on 8 vCPUs (AMD EPYC, Intel Xeon).", "r²SCAN+rVV10 single point of a molecule in VASP, after a rough start in RPBE, 2 runs (2 to 8 atoms): 71 to 175 s each on 8 vCPUs (AMD EPYC, Intel Xeon).", "r²SCAN+rVV10 search for saddles and their ends in VASP, with the learned potential PET-MAD choosing the steps (136 atoms): 25,730 s on 32 vCPUs (AMD EPYC).", "search for the lowest product with the learned potential PET-MAD and D3(BJ) (136 atoms): 482 s on 16 vCPUs (AMD EPYC).", "relaxations with the learned potential PET-MAD and D3(BJ) (134 atoms): 190 s on 16 vCPUs (AMD EPYC).", "rev-vdW-DF2 single point in VASP, after a rough start in RPBE, 4 runs (128 to 136 atoms): 256 to 553 s each on 16 vCPUs (AMD EPYC, Intel Xeon).", "RPBE single point in VASP, after a rough start in RPBE, 4 runs (128 to 136 atoms): 219 to 306 s each on 16 vCPUs (AMD EPYC, Intel Xeon).", "HSE06-D3(BJ) single point in VASP, after a rough start in RPBE, 4 runs (128 to 136 atoms): 825 to 1,123 s each on 32 vCPUs (AMD EPYC).", "rev-vdW-DF2 single point of a molecule in VASP, after a rough start in RPBE, 2 runs (2 to 8 atoms): 27 to 82 s each on 8 vCPUs (AMD EPYC).", "RPBE single point of a molecule in VASP, after a rough start in RPBE, 2 runs (2 to 8 atoms): 23 to 45 s each on 8 vCPUs (AMD EPYC, Intel Xeon).", "HSE06-D3(BJ) single point of a molecule in VASP, after a rough start in RPBE, 2 runs (2 to 8 atoms): 22 to 70 s each on 8 vCPUs (AMD EPYC).", "r²SCAN+rVV10 force constants by finite differences in VASP, 3 runs (128 to 136 atoms): 2,925 to 7,387 s each on 32 vCPUs (AMD EPYC).", "r²SCAN+rVV10 force constants by finite differences in VASP, 2 runs (2 to 8 atoms): 328 to 2,089 s each on 8 vCPUs (AMD EPYC, Intel Xeon)."]}